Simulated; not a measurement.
{"formula": "Sr5MgZn2", "space_group": "I4/mcm", "property": "electric field gradients and quadrupole couplings", "method": {"name": "r²SCAN", "program": "dft", "known_error": "In our tests on 74 crystals, none a known magnet or with a U, 83 quadrupole couplings lay typically 10% from the measured ones, but small ones can be far off, and in four salts with nearly degenerate d orbitals Fe's Mössbauer splittings were mostly 1.6 to 3 times too large."}, "notes": ["The gradients are for atoms at rest. Vzz is the tensor's principal value of largest size. A coupling is the size of eQVzz/h, for the isotope's tabulated quadrupole moment Q (Stone, IAEA, INDC(NDS)-0833, 2021). A site's number counts its element's sites in the structure's order."], "caution": "Some of these results are doubtful; see the notes after them.", "structure": {"cell": {"a": 8.703, "c": 16.317}, "sites": [["Sr", "4c", 0, 0, 0], ["Sr", "16l", 0.1687, 0.6687, 0.1395], ["Mg", "4a", 0, 0, 0.25], ["Zn", "8h", 0.3908, 0.8908, 0]], "relaxed_in": "r²SCAN", "starting_structure": "a calculated one from the Alexandria database"}, "values": {"sites": {"Sr1": {"Vzz_1e21_V_per_m2": 1.43, "asymmetry": 0.37, "isotope": "87Sr", "quadrupole_coupling_size_MHz": 10.6, "highest_NQR_line_MHz": 1.74}, "Sr2": {"Vzz_1e21_V_per_m2": -1.31, "asymmetry": 0.64, "isotope": "87Sr", "quadrupole_coupling_size_MHz": 9.68, "highest_NQR_line_MHz": 1.56}, "Mg": {"Vzz_1e21_V_per_m2": -0.49, "asymmetry": 0.25, "isotope": "25Mg", "quadrupole_coupling_size_MHz": 2.36, "highest_NQR_line_MHz": 0.699}, "Zn": {"Vzz_1e21_V_per_m2": -3.69, "asymmetry": 0.24, "Vzz_axis": "at right angles to c (towards a neighbouring Zn)", "isotope": "67Zn", "quadrupole_coupling_size_MHz": 10.9, "highest_NQR_line_MHz": 3.23}}}, "ground_state": {"method": "r²SCAN", "program": "dft", "energy_above_hull_meV_per_atom": null, "magnetic_order": "antiferromagnetic", "kind_of_order_is_decided_in_this_method": false}, "notes_on_the_results": {"notes": ["At Sr1, Sr2 and Mg, a coarser mesh of k-points may change the gradient by up to a quarter, or by 0.04 × 10²¹ V/m² where it is small.", "The gradients are those of the magnetic state, whose order, uneven filling of the orbitals or slight distortion can give a site a gradient or an asymmetry that the structure's symmetry forbids. Where it makes a site's atoms differ, the largest is given. Vzz runs from −3.69 to −2.14 at Zn and from −1.31 to −0.52 at Sr2. An NQR line leaves out the hyperfine field of that order, which would split it.", "The remaining notes are on the crystal's structure and ground state.", "The magnetic order is undecided, since the lowest states are too close to rank with confidence. Each spin is spread over several atoms or lies between them. The spin density's absolute value adds up to 1.85 μB per formula unit, and the moments within atomic spheres, without their signs, to 0.21. The state that counts as parallel spins has a net moment of 0.12 μB per formula unit, though part of that state's own spin density is opposed, so that its absolute value adds up to 1.32. DFT often gives a metal weak moments that the real one lacks, so this one's may not be real.", "In its magnetic order, a distortion strains the crystal by up to 0.3% and shifts atoms by up to 0.01 Å, which is averaged out in the structure that is given."]}, "run_times": {"this_property": ["r²SCAN single point with electric field gradients, 3 runs (32 atoms, spin-polarised): from 19 min (108 k-points) to 27 min (48 k-points) on 16 vCPUs (Intel Xeon), summing to 66 min.", "r²SCAN single point with electric field gradients (32 atoms, 108 k-points, spin-polarised): 23 min on 32 vCPUs (Intel Xeon).", "Together these used 30 vCPU-hours."]}}